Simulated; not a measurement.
{"formula": "HgP2", "space_group": "P-3m1", "property": "band gap", "method": {"name": "HSE06, without phonons or spin–orbit coupling, but for the values that name the coupling", "program": "dft"}, "notes": ["The change that spin–orbit coupling makes to the gap is from HSE06 made self-consistent with it.", "In our tests on 16 gaps under 4 eV, HSE06 with the coupling was 0.2 eV narrower than measured on average, and it can be 1 eV narrower in an ionic crystal."], "caution": "Some of these results are doubtful; see the notes after them.", "values": {"band_gap_eV": 0.14, "gap_type": "indirect", "valence_top_at": "K", "conduction_bottom_at": "M", "least_direct_gap_eV": 0.52, "least_direct_gap_at": "K", "band_gap_with_spin_orbit_eV": 0.0}, "structure": {"cell": {"a": 3.263, "c": 7.433}, "sites": [["Hg", "1a", 0, 0, 0], ["P", "2d", "1/3", "2/3", 0.4174]], "relaxed_in": "r²SCAN+rVV10", "starting_structure": "a calculated one from the Alexandria database"}, "ground_state": {"method": "r²SCAN+rVV10", "program": "dft", "energy_above_hull_meV_per_atom": 43, "band_gap_eV": 0.25, "band_gap_with_spin_orbit_eV": 0.15, "magnetic_order": "none"}, "notes_on_the_results": {"notes": ["With the coupling, any gap is under 0.05 eV.", "The remaining notes are on the crystal's structure and ground state.", "Another structure of this formula, one built by analogy with a form of CdP₂, in space group Pna2_1, lies 39 meV per atom below the crystal."], "on_the_method": {"known_error": "In our tests on 27 semiconductors to which it gave under 1 eV, HSE06 missed the measured gap by 0.2 eV on average."}}, "run_times": {"this_property": ["HSE06 single point with band energies, 3 runs (3 atoms): from 6 s (75 k-points, bands at 2 k-points) to 14 s (243 k-points, bands at 3 k-points) on 16 vCPUs (AMD EPYC), summing to 31 s.", "HSE06+SOC single point with band energies (3 atoms, 75 k-points, bands at 2 k-points): 42 s on 16 vCPUs (AMD EPYC).", "Together these used 19 vCPU-minutes."]}}